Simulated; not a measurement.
{"formula": "HoRu4B4", "space_group": "I4_1/acd", "property": "plasma frequency and Fermi velocity", "method": {"name": "r²SCAN", "program": "Our DFT code and BoltzTraP2 26.3.1", "known_error": "In our tests on 28 metals, its plasma frequencies missed the measured ones by 13% in the median and were mostly too high, most of all in the magnets Fe and FeSn, at 1.7 and 2.6 times the measured."}, "notes": ["BoltzTraP2 interpolated the bands from 330 irreducible k-points. The sums over the Fermi surface are at 300 K, without spin–orbit coupling. The plasma frequency is Drude's, unscreened. All electrons are taken to have one mean free path λ, which isn't calculated. Correlations that make electrons heavier are left out.", "The remaining notes are on the crystal's structure and ground state.", "Ho is calculated as trivalent, with its 4f electrons held in the core, so their moment and levels are left out. Its PAW file is pslibrary's, regenerated with an added f projector that was set by agreement with VASP."], "structure": {"origin_choice": 2, "cell": {"a": 7.432, "c": 14.968}, "sites": [["Ho", "8b", 0, 0.25, 0.125], ["Ru", "32g", 0.1152, 0.1014, 0.4366], ["B", "32g", 0.1406, 0.0827, 0.2937]], "relaxed_in": "r²SCAN", "starting_structure": "a calculated one from the Materials Project"}, "values": {"plasma_frequency_eV": 2.19, "rms_fermi_velocity_1e5_m_per_s": 1.61, "resistivity_times_mean_free_path_1e-16_ohm_m2": 17.8, "lowest_plasma_frequency_eV": 1.81, "highest_plasma_frequency_eV": 2.35, "resistivity_times_mean_free_path_along_best_axis_1e-16_ohm_m2": 15.6, "resistivity_times_mean_free_path_along_worst_axis_1e-16_ohm_m2": 24.8}, "ground_state": {"method": "r²SCAN", "program": "our DFT code", "energy_above_hull_meV_per_atom": 0, "magnetic_order_without_4f_moments": "none"}, "notes_on_the_results": {"notes": ["The plasma frequency is 2.35 eV in the ab plane and 1.81 along c, with a root mean square of 2.19. On their own k-mesh, these sums have 0.81 states per eV and atom at the Fermi level.", "The resistivity times λ is 15.6 × 10⁻¹⁶ Ω m² in the ab plane and 24.8 along c, with a harmonic mean of 17.8."]}, "run_times": {"this_property": ["Our DFT code, r²SCAN single point with band energies, 7 runs (36 atoms, 147 k-points): from 18 s (bands at 27 k-points) to 2.1 min (bands at 320 k-points) on 16 vCPUs (AMD EPYC), summing to 8.3 min.", "BoltzTraP2, band interpolation and Boltzmann transport, 4 runs (36 atoms, 13 bands): from 3 s (148 irreducible k-points) to 4 s (330 irreducible k-points) on 4 vCPUs (AMD EPYC), summing to 15 s.", "Together these used 2.2 vCPU-hours."]}}